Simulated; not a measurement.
{"formula": "PbHfO3", "space_group": "Pbam", "property": "the electronic and static permittivities, Born charges and optical vibrations at Γ", "method": {"name": "the dielectric response, starting from the crystal as relaxed in r²SCAN0", "program": "our DFT code", "run_in": "r²SCAN0", "by_quantity": ["birefringence: r²SCAN0, of the electrons alone, at long wavelengths; in size", "refractive index: r²SCAN0, of the electrons alone, at long wavelengths"], "in_general": "Perturbation theory gives the electronic permittivity and, except in most magnets, the Born charges. Where it can't take the ground state's functional, another stands in. Harmonic vibrations give the ions' part. Against measurements, r²SCAN's electronic permittivity was typically 5% off (HSE06's 2%), at worst 31% high or 66% low, and the top frequency 3%. Across 120 crystals, r²SCAN's static permittivity was typically 4% off below 20, and 21% above. Our DFT code gives the electrons' response and force constants. A repeat uses VASP. Our own scripts take slopes where runs give only forces or Berry phases, impose symmetry and sum rules, find the modes, and apply Gonze and Lee's formulas.", "caveats": ["Our DFT code calculated the response to a field and the vibrations at Γ by perturbation theory in r²SCAN0, for the relaxed crystal. The force constants come from a coarser k-mesh than usual, and are corrected by the change that r²SCAN shows between the two. The field's k-mesh was a little too coarse. So the response is corrected by two thirds of the change that r²SCAN shows from that mesh to a converged one, since HSE06's electronic permittivity changed by about that share in our tests."]}, "structure": {"cell": {"a": 5.853, "b": 11.697, "c": 8.156}, "sites": [["Pb", "4g", 0.202, 0.1312, 0], ["Pb", "4h", 0.1943, 0.125, 0.5], ["Hf", "8i", 0.2406, 0.3765, 0.2503], ["O", "4e", 0, 0, 0.2926], ["O", "4f", 0, 0.5, 0.2664], ["O", "4g", 0.2008, 0.8997, 0], ["O", "4h", 0.2244, 0.8475, 0.5], ["O", "8i", 0.0311, 0.2383, 0.2234]], "relaxed_in": "r²SCAN0", "starting_structure": "a measured one from the Crystallography Open Database"}, "values": {"electronic_permittivity": 4.95, "static_permittivity": 94.3, "refractive_index": 2.225, "birefringence": 0.033, "lowest_optical_vibration_at_Γ_in_cm⁻¹": 31, "highest_vibration_at_Γ_without_the_longitudinal_shift_in_cm⁻¹": 825, "highest_vibration_at_Γ_with_the_longitudinal_shift_in_cm⁻¹": 825}, "notes_on_the_results": {"notes": ["Our DFT code calculated the response to a field and the vibrations at Γ by perturbation theory in r²SCAN0, for the relaxed crystal. The force constants come from a coarser k-mesh than usual, and are corrected by the change that r²SCAN shows between the two. The field's k-mesh was a little too coarse. So the response is corrected by two thirds of the change that r²SCAN shows from that mesh to a converged one, since HSE06's electronic permittivity changed by about that share in our tests. Uncorrected, its mean is 4.79.", "Electronic permittivity ε∞, with the ions held: 4.86 along a, 5.01 along b and 4.98 along c, with a mean of 4.95. Well below the gap and above the vibrations, the mean gives a refractive index of 2.225, and the birefringence is 0.033.", "Born charges in e, as means over directions, with their range over an element's sites: Pb +3.41 to +3.52, Hf +5.51, O −3.05 to −2.97.", "Static permittivity, with the ions free and the cell held: 39.2 along a, 137 along b and 107 along c, with a mean of 94.3. Of the 89.3 that the ions add to the mean, 27.0 comes from the vibration at 56 cm⁻¹ (kinetic energy 47% Pb, 31% O and 22% Hf), 21.4 from that at 40 cm⁻¹ (80% Pb and 13% O) and 9.60 from that at 55 cm⁻¹ (72% Pb, 16% Hf and 13% O). The lowest vibration that adds 0.1 or more is at 35 cm⁻¹ (75% Pb and 24% O), and adds 0.83. The polar vibrations' mean frequency, weighted by what each adds and taken over inverse squares, is 56 cm⁻¹.", "Optical vibrations at Γ, without the longitudinal shift, run from 31 to 825 cm⁻¹, and number 117. The lowest one's kinetic energy is 87% Pb, and the highest one's 100% O. With the field that a long polar wave brings, the polar vibrations reach 800 cm⁻¹ at most, so the highest frequency is still the 825 of one that isn't polar."]}, "run_times": {"this_calculation": ["Our DFT code, r²SCAN0 DFPT Γ-point phonons with their ground state (40 atoms, 8 k-points): 2.2 h on 32 vCPUs (Intel Xeon).", "Our DFT code, r²SCAN DFPT Γ-point phonons with their ground state, 2 runs (40 atoms): 10 min (8 k-points) and 23 min (16 k-points) on 16 vCPUs (AMD EPYC).", "Our DFT code, r²SCAN0 single point (40 atoms, 4 k-points): 63 s on 16 vCPUs (AMD EPYC).", "Our DFT code, r²SCAN0 DFPT permittivity and Born charges with their ground state (40 atoms, 4 k-points): 32 min on 16 vCPUs (Intel Xeon).", "Our DFT code, r²SCAN DFPT permittivity and Born charges with their ground state, 2 runs (40 atoms): 1.8 min (4 k-points) and 12 min (16 k-points, 256-point k-mesh for the field's response in a reduced basis) on 16 vCPUs (AMD EPYC).", "Together these used 92 vCPU-hours."]}}